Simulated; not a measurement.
{"formula": "Ba3Pd6Sb2As", "space_group": "P-3m1", "property": "electric field gradients and quadrupole couplings", "method": {"name": "r²SCAN+rVV10", "program": "dft", "known_error": "In our tests on 74 crystals, 83 quadrupole couplings of various elements lay typically 10% from the measured ones, and within 25% four times in five, though small ones can be far off."}, "notes": ["The gradients are for atoms at rest. Vzz is the tensor's principal value of largest size. A coupling is the size of eQVzz/h, for the isotope's tabulated quadrupole moment Q (Stone, IAEA, INDC(NDS)-0833, 2021). A site's number counts its element's sites in the structure's order.", "Spin–orbit coupling is left out, which can move the gradients at and beside Sb. In our tests it moved some heavy elements' by next to nothing, and Bi's in Bi₂Se₃ by over half."], "caution": "Some of these results are doubtful; see the notes after them.", "values": {"sites": {"Ba1": {"Vzz_1e21_V_per_m2": -1.13, "asymmetry": 0.0, "isotope": "137Ba", "quadrupole_coupling_size_MHz": 6.45, "highest_NQR_line_MHz": 3.23}, "Ba2": {"Vzz_1e21_V_per_m2": -0.53, "asymmetry": 0.0, "isotope": "137Ba", "quadrupole_coupling_size_MHz": 3.04, "highest_NQR_line_MHz": 1.52}, "Pd": {"Vzz_1e21_V_per_m2": null}, "Sb": {"Vzz_1e21_V_per_m2": -12.0, "asymmetry": 0.0, "isotope": "121Sb", "quadrupole_coupling_size_MHz": 158, "highest_NQR_line_MHz": 47.4}, "As": {"Vzz_1e21_V_per_m2": 11.4, "asymmetry": 0.0, "Vzz_axis": "along c", "isotope": "75As", "quadrupole_coupling_size_MHz": 86.0, "highest_NQR_line_MHz": 43.0}}}, "structure": {"cell": {"a": 6.532, "c": 8.345}, "sites": [["Ba", "1a", 0, 0, 0], ["Ba", "2d", "1/3", "2/3", 0.2854], ["Pd", "6i", 0.1899, 0.8101, 0.6252], ["Sb", "2d", "1/3", "2/3", 0.8739], ["As", "1b", 0, 0, 0.5]], "relaxed_in": "r²SCAN+rVV10", "starting_structure": "a calculated one from the Alexandria database"}, "ground_state": {"method": "r²SCAN+rVV10", "program": "dft", "energy_above_hull_meV_per_atom": 79, "magnetic_order": "none"}, "notes_on_the_results": {"notes": ["In 10²¹ V/m², Vzz comes out as −8.95 (asymmetry 0.36) at Pd. That isn't given as a value, since it's what is left of large parts that cancel, on which our codes have disagreed.", "By Löwdin's projections, As's p orbital along the axis of Vzz holds 1.15 electrons, and the two across it 1.27 each on average. These counts move charge from anions to cations, so they compare only between sites with like neighbours, and to about 0.03 electron. In our tests an imbalance of under 0.2 electron followed the gradient poorly.", "At Ba1, Ba2 and Sb, a coarser mesh of k-points may change the gradient by up to a quarter, or by 0.04 × 10²¹ V/m² where it is small."]}, "run_times": {"this_property": ["r²SCAN+rVV10 single point with electric field gradients, 2 runs (12 atoms): 11 s (288 k-points) and 27 s (800 k-points) on 16 vCPUs.", "r²SCAN+rVV10 single point (12 atoms, 288 k-points): 23 s on 16 vCPUs (Intel Xeon).", "Together these used 16 vCPU-minutes."]}}